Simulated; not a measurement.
{"formula": "C30H36N2O2", "space_group": "P-1", "property": "orbital make-up of the electronic states", "method": {"name": "r²SCAN+rVV10, with Löwdin's projections of the states", "program": "our DFT code", "known_error": "In our tests on 61 crystals, our DFT code and VASP agreed within 0.05 eV on a centre and 1 point on a share nine times in ten, but another choice of orbitals often changes a share by 10 to 60% of itself, and typically moves a centre by 0.1 eV, or by 0.3 for an early metal's d and 0.7 for a metal's p."}, "notes": ["Our DFT code projects the states on free atoms' orbitals, made orthogonal by Löwdin's method, and our own script averages over energy, so counts and shares are approximate.", "A shell's centre is the mean energy of the middle 80% of its filled states, over all its element's atoms, and its marks are the means around their 10% and 90% points. Its count includes its share of the bonds, so a formally empty shell has one too.", "Energies are from the valence-band top, and states are counted down to −12 eV. A shell may have gaps between its marks, so its centre is a mean and needn't be a level. Weight in a distant band can pull a mark far out, and the centre too.", "The shares of the highest filled and the lowest empty state are means over any states that are degenerate with them. Those within 0.3 eV can differ, since a flatter band nearby can outweigh that state.", "The rest of the states lies in shells that aren't named, such as most elements' outer s, or in no orbital, as between the atoms.", "The remaining notes are on the crystal's structure and ground state.", "In a crystal of molecules, the gap in r²SCAN+rVV10 was typically 35 to 45% narrower than by G₀W₀ in our tests."], "caution": "Some of these results are doubtful; see the notes after them.", "structure": {"cell": {"a": 5.247, "b": 6.583, "c": 16.885, "alpha": 87.02, "beta": 82.76, "gamma": 89.08}, "sites": [["C", "2i", 0.025, 0.0914, 0.2619], ["C", "2i", 0.0315, 0.8209, 0.0462], ["C", "2i", 0.0496, 0.2755, 0.2179], ["C", "2i", 0.0816, 0.6343, 0.096], ["C", "2i", 0.1307, 0.6694, 0.8336], ["C", "2i", 0.1725, 0.159, 0.9995], ["C", "2i", 0.1728, 0.0439, 0.7442], ["C", "2i", 0.2029, 0.9811, 0.0448], ["C", "2i", 0.1867, 0.2443, 0.6967], ["C", "2i", 0.2741, 0.4081, 0.4132], ["C", "2i", 0.2714, 0.2062, 0.4613], ["C", "2i", 0.3316, 0.8013, 0.8399], ["C", "2i", 0.3506, 0.986, 0.7963], ["C", "2i", 0.4557, 0.3305, 0.6742], ["C", "2i", 0.4572, 0.5308, 0.6245], ["H", "2i", 0.0774, 0.1653, 0.4881], ["H", "2i", 0.0667, 0.3568, 0.7302], ["H", "2i", 0.098, 0.2268, 0.6421], ["H", "2i", 0.1645, 0.0522, 0.3026], ["H", "2i", 0.1477, 0.4001, 0.3666], ["H", "2i", 0.2065, 0.3754, 0.2236], ["H", "2i", 0.1931, 0.5284, 0.4517], ["H", "2i", 0.2997, 0.435, 0.8938], ["H", "2i", 0.3067, 0.282, 1.0011], ["H", "2i", 0.3599, 0.9638, 0.0804], ["H", "2i", 0.3463, 0.0834, 0.4234], ["H", "2i", 0.3925, 0.2111, 0.5094], ["H", "2i", 0.3339, 0.5186, 0.5771], ["H", "2i", 0.372, 0.6516, 0.662], ["H", "2i", 0.424, 0.7818, 0.3595], ["H", "2i", 0.4534, 0.6465, 0.272], ["H", "2i", 0.4733, 0.7565, 0.879], ["H", "2i", 0.5074, 0.0863, 0.8031], ["O", "2i", 0.3002, 0.5929, 0.1125], ["N", "2i", 0.1261, 0.4832, 0.8789]], "relaxed_in": "r²SCAN+rVV10", "starting_structure": "a measured one from the Crystallography Open Database"}, "values": {"filled_shells": {"C 2p": {"electrons_per_atom": 2.9, "centre_eV": -4.71, "lower_mark_eV": -9.1, "upper_mark_eV": -1.5}, "H 1s": {"electrons_per_atom": 0.7, "centre_eV": -5.26, "lower_mark_eV": -9.8, "upper_mark_eV": -2.4}, "O 2p": {"electrons_per_atom": 4.7, "centre_eV": -3.4, "lower_mark_eV": -6.9, "upper_mark_eV": -1.0}, "N 2p": {"electrons_per_atom": 3.6, "centre_eV": -6.02, "lower_mark_eV": -10.4, "upper_mark_eV": -1.1}}, "shares_within_0.3_eV_of_the_valence_band_top_percent": {"C 2p": 73, "N 2p": 16, "O 2p": 6, "H 1s": 3, "the rest": 1}, "shares_within_0.3_eV_of_the_conduction_band_bottom_percent": {"C 2p": 76, "O 2p": 13, "N 2p": 7, "H 1s": 1, "the rest": 4}, "shares_of_the_highest_filled_state_percent": {"C 2p": 73, "N 2p": 17, "O 2p": 7, "H 1s": 3, "the rest": 1}, "shares_of_the_lowest_empty_state_percent": {"C 2p": 77, "O 2p": 14, "N 2p": 5, "the rest": 3}}, "ground_state": {"method": "r²SCAN+rVV10", "program": "our DFT code", "energy_above_hull_meV_per_atom": 109, "magnetic_order": "none"}, "notes_on_the_results": {"notes": ["What a shell has below the lowest energy that is counted, as in the 2s bands of N, O and F, is left out, so its count can be short. That limit may run through a band here, so the marks and centres of N 2p may depend on it."]}, "run_times": {"this_property": ["Our DFT code, r²SCAN+rVV10 single point with density of states (70 atoms, 60 k-points, 396-point k-mesh for the density of states): 2.5 min on 16 vCPUs (AMD EPYC)."]}}